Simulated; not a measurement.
{"formula": "CeNbO4I", "space_group": "C2/m", "property": "band gap", "method": {"name": "HSE06, without phonons or spin–orbit coupling", "program": "dft", "known_error": "In our tests HSE06 left no gap in two magnets that are measured to have one of about 1 eV or more."}, "notes": ["The calculation keeps the crystal's symmetry, so it could miss a gap that needs orbitals or charges to order, or atoms to pair.", "The remaining notes are on the crystal's structure and ground state.", "r²SCAN leaves the 4f electron of trivalent Ce at the Fermi level, which can make an insulator a metal. A partly filled 4f shell has several states in r²SCAN, and a calculation can end in one that is up to 0.1 eV per atom above the lowest.", "Without a U, r²SCAN can turn an insulating oxide or halide with moments into a metal.", "r²SCAN can give a metal moments that are too large, or that the real one lacks, and can choose the wrong order."], "caution": "The crystal's structure or ground state is in some doubt; see the notes after the results.", "values": {"band_gap_eV": 0.0}, "structure": {"cell": {"a": 11.987, "b": 7.085, "c": 6.79, "beta": 108.77}, "sites": [["Ce", "4i", 0.2357, 0, 0.3573], ["Nb", "4i", 0.1192, 0, 0.7311], ["O", "4i", 0.046, 0, 0.3481], ["O", "4i", 0.1692, 0, 0.0153], ["O", "8j", 0.2009, 0.1959, 0.6514], ["I", "4i", 0.4985, 0, 0.7552]], "relaxed_in": "r²SCAN", "starting_structure": "a calculated one from the Alexandria database"}, "ground_state": {"method": "r²SCAN", "program": "dft", "energy_above_hull_meV_per_atom": 81, "band_gap_eV": 0.0, "band_gap_with_spin_orbit_eV": 0.0, "magnetic_order": "ferromagnetic", "kind_of_order_is_decided_in_this_method": false}, "notes_on_the_results": {"notes": ["Neither spin has a gap at the Fermi level in HSE06.", "The remaining notes are on the crystal's structure and ground state.", "The magnetic order is undecided, since the lowest states are too close to rank with confidence."]}, "run_times": {"this_property": ["HSE06 single point with band energies, 2 runs (14 atoms, 60 k-points, bands at 11 k-points, spin-polarised): 18 to 25 min each on 16 vCPUs (Intel Xeon).", "PBEsol+U single point, 2 runs (14 atoms, 12 k-points, spin-polarised): 40 s to 2.4 min each on 4 vCPUs (Intel Xeon).", "PBEsol+U search for the lowest filling of the orbitals (14 atoms, 12 k-points, spin-polarised, light settings): 80 s on 4 vCPUs (Intel Xeon).", "Together these used 12 vCPU-hours."]}}